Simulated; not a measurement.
{"formula": "RbPuO3Cl", "space_group": "P2_1/m", "property": "magnetic ground state among collinear orders", "method": {"name": "r²SCAN", "program": "dft", "known_error": "On compounds of Ce, Yb and the actinides in our tests, it told rightly whether a magnet has a net moment or is an antiferromagnet in 29 of 41, and gave moments to 30 of 43 that have no magnetic order."}, "notes": ["The moments are spins alone, and a site's is that within a sphere whose radius is about 0.4 of its atom's shortest bond.", "A label such as O1 counts that element's sites, in the structure's order.", "The values with spin–orbit coupling rest on a further run, with no atom moved and the spins started along c. All the others leave it out. A small change in an actinide's spin doesn't show that the coupling matters little.", "A partly filled 5f shell has several states in r²SCAN, and a calculation can end in one that is up to 0.1 eV per atom above the lowest, with another gap and another ranking of the magnetic orders.", "The moments on plutonium are the spins alone, without the orbital moment, which opposes the spin and is usually as large or larger. The real moments on plutonium, and their order, may be quite different, or they may vanish.", "r²SCAN puts the filled 5f levels of plutonium too high and the empty ones too low, so the real gap may be much wider than r²SCAN's, as it was by 1.5 to 2 eV in our tests of three dioxides.", "With spin–orbit coupling a gap in r²SCAN is usually too narrow, so it needn't be nearer the real one than the gap without."], "values": {"magnetic_order": "antiferromagnetic", "kind_of_order_is_decided_in_this_method": true, "net_moment_μB_per_formula_unit": 0.0, "site_moments_μB": {"Pu": [1.63, -1.63], "O1": [0.09, -0.09], "O3": [0.1, -0.1]}, "with_spin_orbit": {"sizes_of_spin_moments_μB": {"Pu": 1.48}}, "without_it_on_the_same_k_points": {"sizes_of_spin_moments_μB": {"Pu": 1.63}}}, "structure": {"cell": {"a": 7.27, "b": 4.14, "c": 8.612, "beta": 104.17}, "sites": [["Rb", "2e", 0.1456, 0.25, 0.2603], ["Pu", "2e", 0.382, 0.25, 0.8307], ["Cl", "2e", 0.77, 0.25, 0.4208], ["O", "2e", 0.1601, 0.25, 0.8864], ["O", "2e", 0.5545, 0.25, 0.0846], ["O", "2e", 0.5967, 0.25, 0.7675]], "relaxed_in": "r²SCAN", "starting_structure": "a guess, made by putting other elements into another crystal's structure, and relaxing or resizing it with learned potentials"}, "ground_state": {"method": "r²SCAN", "program": "dft", "energy_above_hull_meV_per_atom": 5}, "notes_on_the_results": {"notes": ["Spins are opposed in half of the Pu–Pu pairs at 3.64 Å and in all at 4.14 Å. The spins form alternating (012) layers, 2.9 Å apart.", "This is the lowest state found from 11 collinear starts. With the two compared states relaxed and with the full k-points, this state lies 1.2 meV per Pu below parallel spins."]}}